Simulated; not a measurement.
{"formula": "SrZr4(AsO4)6", "space_group": "R-3", "property": "point defect", "of": {"defect": "As on Zr's site", "site": ["Zr", "6c", 0, 0, 0.3561]}, "method": {"name": "DD-RSH-CAM supercell at one k-point, with the atoms held where r²SCAN left them after a search in PBEsol, and corrected for its size", "program": "VASP 6.6.1, with our DFT code for the band gap and the permittivities, and pydefect 0.10.1 for the correction"}, "notes": ["VASP then ran DD-RSH-CAM on six of the defect's structures and on the perfect cell, with the atoms held. Those are the states that were stable in r²SCAN or might become so, and the hybrid hasn't tested any other charge. The valence-band top is the perfect cell's highest level, moved by r²SCAN's step from its k-point to the true top, and the gap of 9.0 eV is DD-RSH-CAM's by our DFT code. DD-RSH-CAM's share of exact exchange falls from 100% at short range to 33% at long range, which is the inverse of the crystal's electronic permittivity, and is half way between at 0.4 Å. Where a band edge is made of d levels whose shell isn't full, DD-RSH-CAM's gap can be far too wide: by 1 to 3 eV in the monoxides from MnO to NiO (Liu et al., 2020, J. Phys.: Condens. Matter 32, 015502). In our tests it is 0.7 eV too wide in TiO₂, whose shell is empty, and in LiCoO₂, whose cobalt has no moment, it is 6.5 eV where HSE06 gives 4.2.", "Only the nearest neighbours are listed, so longer bonds may be left out.", "The remaining notes are on the crystal's structure and ground state.", "The gap in r²SCAN is typically 20 to 30% too narrow, by our tests."], "caution": "Some of these results are doubtful; see the notes after them.", "values": {"host_band_gap_eV": 8.98, "stable_charges": null, "transition_levels": [{"charges": "+1/-1", "above_valence_band_eV": 4.84, "below_conduction_band_eV": 4.14}, {"charges": "-1/-3", "above_valence_band_eV": null, "below_conduction_band_eV": null}]}, "structure": {"cell": {"a": 8.992, "c": 24.056}, "sites": [["Sr", "3a", 0, 0, 0], ["Zr", "6c", 0, 0, 0.1469], ["Zr", "6c", 0, 0, 0.3561], ["As", "18f", 0.0073, 0.287, 0.7477], ["O", "18f", 0.0131, 0.1811, 0.0862], ["O", "18f", 0.0019, 0.8111, 0.192], ["O", "18f", 0.0727, 0.2191, 0.4016], ["O", "18f", 0.0805, 0.216, 0.696]], "relaxed_in": "r²SCAN", "starting_structure": "a calculated one from the Materials Project"}, "ground_state": {"method": "r²SCAN", "program": "our DFT code", "energy_above_hull_meV_per_atom": 0, "magnetic_order": "none"}, "notes_on_the_results": {"notes": ["Charges from +1 to −3 were calculated, in a supercell of 105 atoms whose images lie 9.6 Å apart. There, at one mean-value k-point, away from Γ, VASP relaxed 21 defect structures with PBEsol, and then, with r²SCAN, the best at each charge that the defect held. A relaxation stops, often at its first step in the second functional, once it is predicted to gain under 4 meV more in the first or 8 meV in the second, and that gain is counted. One that runs out of steps may have up to 50 meV left. The size correction (after Kumagai and Oba) uses a static permittivity of 9.4 to 12.5 by axis. Of two sites it is on the one that is lowest at a charge of +1, by 0.51 eV in PBEsol. Its other charges were started only there, and on another site its levels may differ.", "The study in r²SCAN has these doubts. At a charge of −3, but for the move of the conduction-band bottom to HSE06's, electrons are bound hardly more deeply than in the perfect crystal, if at all, and may lie on the host. So that charge isn't counted. Whether a charge more negative than −1 is stable isn't known, since that turns on an energy that this method can't give. The hybrid ran only on its structures, so a level beside a charge of −3 isn't settled here either.", "As the Fermi level rises through the gap, the defect's charge seems to go from +1 to −1, then −3. (+1/−1) lies 4.84 eV above the valence-band top and 4.14 eV below the conduction-band bottom. It takes more than one electron at once (negative U), and there the charge 0 lies 0.66 eV higher. (−1/−3) isn't settled, and came out 6.54 eV above the valence-band top and 2.44 eV below the conduction-band bottom. It takes more than one electron at once (negative U), and there the charge −2 lies 1.00 eV higher.", "Counting from the valence-band top, the study from r²SCAN's energies, in HSE06's gap of 6.4 eV, has (+1/−1) at 3.12 eV; (−1/−3) at 4.43 eV. That puts (+1/−1) 3.28 eV and (−1/−3) 1.97 eV below HSE06's conduction-band bottom. Not all of that study's levels are settled.", "At a charge of +1, it has 6 O at 1.85 to 1.89 Å, where Zr had 6 O at 2.05 to 2.11 Å. At a charge of −1, it has 3 O at 1.90 to 1.94 Å, where Zr had 6 O at 2.05 to 2.11 Å (of which 3 O are now 2.45 to 2.53 Å away). At a charge of −3, it has 3 O at 1.77 to 1.93 Å, where Zr had 6 O at 2.05 to 2.11 Å (of which 3 O are now 2.59 to 2.68 Å away), and lies 0.4 Å off the site, and one O atom has moved 1.4 Å off its site.", "At a charge of −3, DD-RSH-CAM leaves a force of 2.2 eV/Å, net of any in the perfect cell, on an atom, so that state might gain up to some tenths of an eV by relaxing."], "on_the_method": {"known_error": "This sort of defect wasn't checked systematically, but donors' levels deeper than 0.1 eV were 0.4 eV from measured ones on average, and anion vacancies' 0.2 eV."}}, "run_times": {"this_property": ["Our DFT code, r²SCAN DFPT permittivity and Born charges with their ground state (35 atoms, 16 k-points, further k-points of its own for the field's response): 38 s on 16 vCPUs (AMD EPYC).", "Our DFT code, RPA@r²SCAN dielectric matrix at one q-point with its ground state (35 atoms, 1 k-point, 2,343 empty bands, 100 eV screening cutoff): 75 s on 16 vCPUs (AMD EPYC).", "Our DFT code, DD-RSH-CAM single point (35 atoms, 16 k-points): 93 s on 16 vCPUs (AMD EPYC).", "Our DFT code, DD-RSH-CAM's screened stand-in single point with band energies (35 atoms, 16 k-points, bands at 2 k-points): 2.3 min on 16 vCPUs (AMD EPYC).", "Our DFT code, r²SCAN single point (35 atoms, 16 k-points): 10 s on 4 vCPUs (AMD EPYC).", "Our DFT code, HSE06 single point with band energies (35 atoms, 16 k-points, bands at 2 k-points): 2.6 min on 16 vCPUs (AMD EPYC).", "Our DFT code, r²SCAN single point with band energies (35 atoms, 50 k-points, bands at 4 k-points): 12 s on 16 vCPUs (AMD EPYC).", "Our DFT code, r²SCAN DFPT Γ-point phonons, permittivity and Born charges with their ground state (35 atoms, 16 k-points, further k-points of its own for the field's response): 83 s on 16 vCPUs (AMD EPYC).", "pydefect, finite-size charge corrections, 34 runs: 2 to 5 s each on 4 vCPUs, summing to 1.7 min.", "Its runs, timed or not, include those on the perfect crystal, and the semilocal search for the defect's structures."]}}